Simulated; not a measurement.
{"formula": "LaCoZnGa2", "space_group": "P4/mmm", "property": "Bader charges", "method": {"name": "r²SCAN, with Bader's analysis of the density", "program": "our DFT code", "known_error": "In our tests on over 100 crystals, our DFT code's and VASP's mean charges of an element differed by 0.01 e in the median, and by about 0.3 e at most, in perchlorates, where our DFT code's match a calculation with all the electrons."}, "notes": ["A Bader charge is not an oxidation state: in a salt it's usually smaller, and in an alloy it also counts how the atoms share the space.", "Our own script averages the atoms' charges, and gives any maximum of the density on a bond between two like atoms of a non-metal or metalloid to those atoms.", "Electrons between the atoms, as in an electride, count as an atom's unless the density has a maximum there.", "The remaining notes are on the crystal's structure and ground state.", "r²SCAN puts the magnetic metals Cr, Fe and Co too low in energy beside many of their compounds, so one that has been made can seem unstable, most of all where that element is among its competing phases."], "caution": "The crystal's structure or ground state is in some doubt; see the notes after the results.", "structure": {"cell": {"a": 4.554, "c": 4.626}, "sites": [["La", "1a", 0, 0, 0], ["Co", "1d", 0.5, 0.5, 0.5], ["Zn", "1c", 0.5, 0.5, 0], ["Ga", "2e", 0, 0.5, 0.5]], "relaxed_in": "r²SCAN", "starting_structure": "a calculated one from the Alexandria database"}, "values": {"mean_charges_e": {"La": 1.34, "Co": -0.61, "Zn": -0.16, "Ga": -0.29}, "mean_basin_volumes_Å3": {"La": 23.6, "Co": 14.5, "Zn": 17.8, "Ga": 20.0}}, "ground_state": {"method": "r²SCAN", "program": "our DFT code", "energy_above_hull_meV_per_atom": 127, "magnetic_order": "antiferromagnetic"}, "notes_on_the_results": {"notes": ["The remaining notes are on the crystal's structure and ground state.", "Only some starts reach its moments, and DFT often gives such a metal moments that the real one lacks, so this one's may not be real."]}, "run_times": {"this_property": ["Our DFT code, r²SCAN single point with Bader charges, 2 runs (10 atoms, 486 k-points, spin-polarised): 22 to 36 s each on 16 vCPUs (AMD EPYC)."]}}